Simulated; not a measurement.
{"formula": "Sr2AgP", "space_group": "Cmcm", "property": "band gap", "method": {"name": "HSE06, without phonons or spin–orbit coupling", "program": "dft", "known_error": "In our tests HSE06 closed several narrow gaps, of up to 0.3 eV, and an optical one of 0.75 eV. A zero can also be false where the real crystal has a lower symmetry."}, "caution": "The crystal's structure or ground state is in some doubt; see the notes after the results.", "values": {"band_gap_eV": 0.0}, "structure": {"cell": {"a": 4.336, "b": 20.37, "c": 5.774}, "sites": [["Sr", "4c", 0, 0.0843, 0.25], ["Sr", "4c", 0, 0.2875, 0.25], ["Ag", "4c", 0, 0.4644, 0.25], ["P", "4c", 0, 0.6828, 0.25]], "relaxed_in": "r²SCAN+rVV10", "starting_structure": "a calculated one from the Open Quantum Materials Database"}, "ground_state": {"method": "r²SCAN+rVV10", "program": "dft", "energy_above_hull_meV_per_atom": 150, "band_gap_eV": 0.0, "magnetic_order": "none"}, "notes_on_the_results": {"notes": ["The valence and conduction bands overlap, by at least 0.26 eV.", "The remaining notes are on the crystal's structure and ground state.", "The ground state's bands, in r²SCAN+rVV10, touch or overlap only slightly, and that functional can close a real gap."]}, "run_times": {"this_property": ["HSE06 single point with band energies (8 atoms, 72 k-points, bands at 7 k-points): 28 s on 16 vCPUs (Intel Xeon)."]}}